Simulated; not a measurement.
{"formula": "Sr2Ca6RhPt", "space_group": "Fm-3m", "property": "orbital make-up of the electronic states", "method": {"name": "r²SCAN, with Löwdin's projections of the states", "program": "our DFT code", "known_error": "In our tests on 61 crystals, our DFT code and VASP agreed within 0.05 eV on a centre and 1 point on a share nine times in ten, but another choice of orbitals often changes a share by 10 to 60% of itself, and typically moves a centre by 0.1 eV, or by 0.3 for an early metal's d and 0.7 for a metal's p."}, "notes": ["Our DFT code projects the states on free atoms' orbitals, made orthogonal by Löwdin's method, and our own script averages over energy, so counts and shares are approximate.", "The values leave out spin–orbit coupling.", "The remaining notes are on the crystal's structure and ground state.", "r²SCAN can give a metal moments that are too large, or that the real one lacks, and can choose the wrong order."], "caution": "Some of these results are doubtful; see the notes after them.", "values": {"filled_shells": null, "shares_at_the_fermi_level_percent": null}, "structure": {"cell": {"a": 11.363}, "sites": [["Sr", "8c", 0.25, 0.25, 0.25], ["Ca", "24e", 0.2477, 0, 0], ["Rh", "4a", 0, 0, 0], ["Pt", "4b", 0.5, 0.5, 0.5]], "relaxed_in": "r²SCAN", "starting_structure": "a calculated one from the Alexandria database"}, "ground_state": {"method": "r²SCAN", "program": "our DFT code", "energy_above_hull_meV_per_atom": 35, "magnetic_order": "ferromagnetic", "kind_of_order_is_decided_in_this_method": false}, "notes_on_the_results": {"notes": ["A run for this analysis departs from the ground state's: a moment differs by 0.46 μB. So one of the two isn't converged, or they are in different states. For that reason its figures, which follow, don't count as the crystal's values. Filled states per atom, of the shells that this analysis covers, with their centre, and in brackets their mean energies around the 10% and the 90% mark: Rh 4d, 9.2 electrons at −1.83 eV (−2.02 to −1.53); Pt 5d, 9.6 electrons at −3.04 eV (−3.12 to −2.85). Energies are from the Fermi level, and states are counted down to −12 eV. A shell may have gaps between its marks, and a little weight in a distant band can pull either one far out.", "A run for this analysis departs from the ground state's: a moment differs by 0.46 μB. So one of the two isn't converged, or they are in different states. For that reason its figures, which follow, don't count as the crystal's values. States at the Fermi level, per eV and per atom of each element: Sr 4d 1.107, Ca 3d 0.432, Rh 4d 0.213 and Pt 5d 0.095. So the states there are 31% Sr 4d, 37% Ca 3d, 3% Rh 4d, 1% Pt 5d and 27% in other orbitals. The d shells of Sr and Ca are wide enough to take in part of their neighbours' states, so their shares can be too high. All the states, of both spins, per eV and atom: 0.705 at the Fermi level. Below it they average 0.702 over 0.3 eV and 0.577 over 1.5 eV, and above it 0.650 and 0.892. Within 1.5 eV of the Fermi level, and averaged over about 0.1 eV, that density is highest (1.16) at +0.95 eV. It is lowest (0.34) at −0.75 eV.", "The remaining notes are on the crystal's structure and ground state.", "The magnetic order is undecided, since a rougher run with opposed spins, which are slight within the atomic spheres, ended near or below parallel spins and wasn't followed up."]}, "run_times": {"this_property": ["Our DFT code, r²SCAN single point with density of states, 8 runs (10 atoms, 10×10×10 k-mesh for the density of states, spin-polarised): from 32 s (6×6×6 k-mesh) to 57 s (8×8×8 k-mesh) on 16 vCPUs (AMD EPYC), summing to 5.8 min.", "Of these, the runs added for the analysis of the shells (methods run: r²SCAN) used 47 vCPU-minutes.", "Of these, the runs added for the analysis of the Fermi level (methods run: r²SCAN) used 45 vCPU-minutes.", "A calculation may also rest on runs that weren't added for it."]}}